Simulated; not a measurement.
{"formula": "Zr4Sn", "space_group": "Imma", "property": "electric field gradients and quadrupole couplings", "method": {"name": "r²SCAN", "program": "dft", "known_error": "In our tests on 74 crystals, 83 quadrupole couplings of various elements lay typically 10% from the measured ones, and within 25% four times in five, though small ones can be far off."}, "notes": ["The gradients are for atoms at rest. Vzz is the tensor's principal value of largest size. A coupling is the size of eQVzz/h, for the isotope's tabulated quadrupole moment Q (Stone, IAEA, INDC(NDS)-0833, 2021). A site's number counts its element's sites in the structure's order.", "Spin–orbit coupling is left out, which can move the gradients at and beside Sn. In our tests it moved some heavy elements' by next to nothing, and Bi's in Bi₂Se₃ by over half."], "caution": "Some of these results are doubtful; see the notes after them.", "structure": {"cell": {"a": 4.937, "b": 6.092, "c": 14.836}, "sites": [["Zr", "4a", 0, 0, 0], ["Zr", "4e", 0, 0.25, 0.4015], ["Zr", "8h", 0, 0.005, 0.1979], ["Sn", "4e", 0, 0.25, 0.6105]], "relaxed_in": "r²SCAN", "starting_structure": "a calculated one from the Alexandria database"}, "values": {"sites": {"Zr1": {"Vzz_1e21_V_per_m2": 6.99, "asymmetry": 0.04, "Vzz_axis": "at 23° to its shortest bond (to Zr)", "isotope": "91Zr", "quadrupole_coupling_size_MHz": 29.7, "highest_NQR_line_MHz": 8.92}, "Zr2": {"Vzz_1e21_V_per_m2": -5.87, "asymmetry": 0.14, "Vzz_axis": "along a", "isotope": "91Zr", "quadrupole_coupling_size_MHz": 25.0, "highest_NQR_line_MHz": 7.47}, "Zr3": {"Vzz_1e21_V_per_m2": -2.1, "asymmetry": 0.61, "Vzz_axis": "towards a neighbouring Zr", "isotope": "91Zr", "quadrupole_coupling_size_MHz": 8.95, "highest_NQR_line_MHz": 2.52}, "Sn": {"Vzz_1e21_V_per_m2": -3.16, "asymmetry": 0.83}}}, "ground_state": {"method": "r²SCAN", "program": "dft", "energy_above_hull_meV_per_atom": 105, "magnetic_order": "none"}, "notes_on_the_results": {"notes": ["At Sn, a coarser mesh of k-points may change the gradient by up to a quarter, or by 0.04 × 10²¹ V/m² where it is small.", "Where the asymmetry is near 1, Vzz's sign and axis say little."]}, "run_times": {"this_property": ["r²SCAN single point with electric field gradients, 2 runs (10 atoms): 26 s (972 k-points) and 53 s (1,920 k-points) on 16 vCPUs (Intel Xeon)."]}}